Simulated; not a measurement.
{"formula": "Li2PbHgBr6", "space_group": "R3", "property": "effective masses", "method": {"name": "r²SCAN+rVV10 without spin–orbit coupling or phonons, as the bare bands' conductivity masses, averaged over each edge's carriers at 300 K", "program": "The DFT code and BoltzTraP2 26.3.1", "known_error": "Without spin–orbit coupling, masses in compounds of Tl, Pb, Bi, Po or At can be far off, and in our tests on two lead chalcogenides were about four times the measured ones or more."}, "notes": ["A carrier's mass is the harmonic mean over directions.", "The distance to the next band is the least at one k-point, among the states within 0.1 eV of the edge.", "Spin–orbit coupling on its heavy atoms can change the masses markedly.", "Coordinates of k are in the reciprocal axes of the conventional cell.", "The remaining notes are on the crystal's structure and ground state.", "Without spin–orbit coupling, the gap in r²SCAN+rVV10 of a halide of Tl or Pb is typically about 10% too narrow.", "With spin–orbit coupling a gap in r²SCAN+rVV10 is usually too narrow, so it needn't be nearer the real one than the gap without."], "values": {"electron_mass_mₑ": 2.3, "electron_masses_by_direction_mₑ": {"in the ab plane": 2.3, "along c": 2.2}, "electron_density_of_states_mass_mₑ": 5.8, "effective_density_of_conduction_states_at_300_K_per_cm3": 3.5e+20, "conduction_bottom_at": "zone-boundary point k = (0.5, 0, 0.5)", "distance_to_the_next_conduction_band_eV": 1.76, "hole_mass_mₑ": 2.1, "hole_masses_by_direction_mₑ": {"in the ab plane": 1.5, "along c": 8.8}, "hole_density_of_states_mass_mₑ": 7.5, "effective_density_of_valence_states_at_300_K_per_cm3": 5.1e+20, "valence_top_at": "near k = (0.3, −0.2, 0.61)", "distance_to_the_next_valence_band_eV": 0.34}, "structure": {"cell": {"a": 7.055, "c": 19.093}, "sites": [["Li", "3a", 0, 0, 0], ["Li", "3a", 0, 0, 0.4954], ["Pb", "3a", 0, 0, 0.6957], ["Hg", "3a", 0, 0, 0.1969], ["Br", "9b", 0.0005, 0.3577, 0.2531], ["Br", "9b", 0.0103, 0.6209, 0.7577]], "relaxed_in": "r²SCAN+rVV10", "starting_structure": "a calculated one from the Alexandria database"}, "ground_state": {"method": "r²SCAN+rVV10", "program": "dft", "energy_above_hull_meV_per_atom": 43, "magnetic_order": "none"}, "run_times": {"this_property": ["r²SCAN+rVV10 single point with band energies, 2 runs (10 atoms, 50 k-points): 14 s (bands at 1 k-point) and 34 s (bands at 40 k-points) on 4 vCPUs (Intel Xeon).", "r²SCAN+rVV10 single point with band energies, 4 runs (10 atoms, 50 k-points): from 13 s (bands at 247 k-points) to 22 s (bands at 320 k-points) on 16 vCPUs (Intel Xeon), summing to 64 s.", "BoltzTraP2, band interpolation and Boltzmann transport (10 atoms, 4 bands, 526 irreducible k-points): 7 s on 4 vCPUs (AMD EPYC).", "Together these used 21 vCPU-minutes."]}}